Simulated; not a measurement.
{"formula": "DyPdIn", "space_group": "P-62m", "property": "plasma frequency and Fermi velocity", "method": {"name": "r²SCAN", "program": "Our DFT code and BoltzTraP2 26.3.1", "known_error": "In our tests on 28 metals, its plasma frequencies missed the measured ones by 13% in the median and were mostly too high, most of all in the magnets Fe and FeSn, at 1.7 and 2.6 times the measured."}, "notes": ["BoltzTraP2 interpolated the bands from 1525 irreducible k-points. The sums over the Fermi surface are at 300 K, without spin–orbit coupling. The plasma frequency is Drude's, unscreened. All electrons are taken to have one mean free path λ, which isn't calculated. Correlations that make electrons heavier are left out.", "The remaining notes are on the crystal's structure and ground state.", "Dy is calculated as trivalent, with its 4f electrons held in the core, so their moment and levels are left out. Its PAW file is pslibrary's, regenerated with an added f projector that was set by agreement with VASP."], "caution": "The crystal's structure or ground state is in some doubt; see the notes after the results.", "values": {"plasma_frequency_eV": 3.77, "rms_fermi_velocity_1e5_m_per_s": 3.68, "resistivity_times_mean_free_path_1e-16_ohm_m2": 16.0, "lowest_plasma_frequency_eV": 2.92, "highest_plasma_frequency_eV": 5.05, "resistivity_times_mean_free_path_along_best_axis_1e-16_ohm_m2": 9.63, "resistivity_times_mean_free_path_along_worst_axis_1e-16_ohm_m2": 23.8}, "structure": {"cell": {"a": 7.681, "c": 3.797}, "sites": [["Dy", "3f", 0.4079, 0, 0], ["Pd", "1a", 0, 0, 0], ["Pd", "2d", "1/3", "2/3", 0.5], ["In", "3g", 0.7403, 0, 0.5]], "relaxed_in": "r²SCAN", "starting_structure": "a calculated one from the Open Quantum Materials Database"}, "ground_state": {"method": "r²SCAN", "program": "our DFT code", "energy_above_hull_meV_per_atom": 0, "magnetic_order_without_4f_moments": "none"}, "notes_on_the_results": {"notes": ["The plasma frequency is 2.92 eV in the ab plane and 5.05 along c, with a root mean square of 3.77. On their own k-mesh, these sums have 0.87 states per eV and atom at the Fermi level.", "The resistivity times λ is 23.8 × 10⁻¹⁶ Ω m² in the ab plane and 9.63 along c, with a harmonic mean of 16.0.", "The remaining notes are on the crystal's structure and ground state.", "Learned potentials relaxed some other structures of this formula and put them higher, and DFT didn't calculate them, so one may still be lower."]}, "run_times": {"this_property": ["Our DFT code, r²SCAN single point with band energies, 2 runs (9 atoms, 275 k-points): 17 s (bands at 49 k-points) and 25 s (bands at 108 k-points) on 4 vCPUs (AMD EPYC).", "Our DFT code, r²SCAN single point with band energies, 7 runs (9 atoms, 275 k-points): from 11 s (bands at 247 k-points) to 60 s (bands at 1,525 k-points) on 16 vCPUs, summing to 3.0 min.", "BoltzTraP2, band interpolation and Boltzmann transport, 5 runs (9 atoms, 6 bands): from 5 s (49 irreducible k-points) to 19 s (1,525 irreducible k-points) on 4 vCPUs (AMD EPYC), summing to 40 s.", "Together these used 53 vCPU-minutes."]}}